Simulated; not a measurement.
{"material": "Cu₃Au(111) on MgCO₃(10−14) (calcite structure)", "family": "metal films on oxides and halides", "design": {"metal": "Cu3Au(111)", "substrate": "MgCO3(10-14)"}, "interface": "Cu₃Au(111) on MgCO₃(10−14) (calcite structure)", "metal_structure": "L1₂", "model": "A clean film on a clean face, at 0 K. It is strained to a common cell with at least six of its atoms to a layer, and never to a smaller one or a multiple of that, even where the two lattices match, so it usually meets the face at many different sites. The work of adhesion is the work to part them, or twice the metal's surface energy if that is less. The contact angle follows from it by the Young–Dupré equation.", "method": "r²SCAN+rVV10 with PAW at 450 eV, in the DFT code. The learned potential PET-MAD searched for the face's reconstruction and the film's placing, and DFT relaxed the lowest that it found, with the ceramic's lower half held and the film's outer layers rigid. There is no dipole correction. Each material's crystal and surface energy, and an insulator's band edges, were calculated once beforehand, and aren't among this design's timed runs.", "check_against_measurements": {"summary": "The work of adhesion was compared with published wetting, mostly read at second hand (Harding 1970, Ogino 1973, Li 1992, Gladkikh 2015, and others). Nearly all is of liquid drops, whose works were divided by 0.78, the median ratio of the liquids' measured tensions to the calculated surface energies. On 46 pairs, changes were 0.73 J/m² off, against 0.84 for predicting none, but changes of substrate alone were no better than predicting none, and Fe, Co and Ni on silica came out about 1 J/m² too low. So the least change is supported only for a change of metal. A single contact angle, fitted to all pairs, does better, at 0.60. Pairs that reacted in the laboratory were left out, though some are allowed here, such as Ti on MgO. The angle was not scored, and the height and the barrier are unchecked. Three pairs that were found later, on Y₂O₃ and BaTiO₃, were missed by 0.4 to 0.6 J/m², and leave those figures nearly as they are. Only 16 of the listed crystals were compared, so the rest are unchecked, as are films of Sb, Bi and compounds.", "properties": {"work of adhesion": {"bar": "missed, with an error in a change of 0.73 J/m² where at most 0.45 was allowed, and 73% of signs right where 80% were needed", "least_change_taken_as_resolved": "0.8 J/m²"}}, "failed": {"a work of adhesion's change between two substrates": "an error in a change of 0.68 J/m², against a bar of 0.45 and 0.60 for predicting no change"}}, "known_limit": "The work to part is the strained film's, while the metal's surface energy is the unstrained one. The contact angle, the cap on the work of adhesion and any interface energy therefore mix the two, and may be biased where the strain changes the film's area by over 5%, as it does in this cell. The size of that bias wasn't calculated.", "warnings": ["To fit the cell, the film is strained by over 7% in one direction, far more than a thick film would hold. The work to part is that strained film's, while the metal's surface energy, which sets the contact angle and caps the work of adhesion, is the unstrained one.", "The film is perfectly ordered, and none of its elements is let gather at a face. Its contact angle is only formal."], "work_of_adhesion_J_per_m2": 0.5, "work_to_part_J_per_m2": 0.5, "work_to_part_before_sides_relax_J_per_m2": 0.56, "work_to_part_by_PET_MAD_J_per_m2": 0.2, "given_back_as_sides_relax_J_per_m2": {"film": 0.02, "ceramic": 0.04}, "contact_angle_degrees": 134, "metal_surface_energy_J_per_m2": 1.63, "ceramic_surface_energy_mean_of_both_faces_J_per_m2": 0.78, "first_layer_above_highest_ceramic_atom_angstrom": 2.44, "first_layer_to_nearest_ceramic_atom": {"Au–O": {"least_angstrom": 2.75, "mean_angstrom": 3.14, "film_atoms": 3, "film_atoms_near_the_least": 1, "near_means_within_angstrom": 0.35}, "Au–Mg": {"least_angstrom": 3.21, "mean_angstrom": 3.42, "film_atoms": 3, "film_atoms_near_the_least": 2, "near_means_within_angstrom": 0.35}, "Au–C": {"least_angstrom": 3.55, "mean_angstrom": 3.68, "film_atoms": 3, "film_atoms_near_the_least": 3, "near_means_within_angstrom": 0.35}, "Cu–O": {"least_angstrom": 2.31, "mean_angstrom": 3.0, "film_atoms": 9, "film_atoms_near_the_least": 2, "near_means_within_angstrom": 0.35}, "Cu–Mg": {"least_angstrom": 3.42, "mean_angstrom": 3.67, "film_atoms": 9, "film_atoms_near_the_least": 7, "near_means_within_angstrom": 0.35}, "Cu–C": {"least_angstrom": 3.2, "mean_angstrom": 3.54, "film_atoms": 9, "film_atoms_near_the_least": 4, "near_means_within_angstrom": 0.35}}, "in_the_top_angstrom_of_a_cell_of_the_bare_face": "4 O, 2 C and 2 Mg", "area_angstrom2": 67.4, "film_principal_strains": [0.0164, -0.0762], "angle_as_laid_between_film_shortest_in_plane_bond_and_face_shortest_repeat_degrees": 27.7, "k_mesh": [3, 3, 1], "electron_barrier_with_HSE06_edges_eV": 3.11, "ceramic_HSE06_gap_on_its_mesh_eV": 7.18, "barrier_range_over_the_middle_atoms_eV": 0.11, "barrier_definition": "The bulk's HSE06 conduction edge, lined up on the electrostatic potential at the slab's middle atoms, less the slab's r²SCAN+rVV10 Fermi level. The range is the span of those atoms' line-ups. That span is between single sites of a thin, relaxed slab, and isn't the mean's error. In 173 test designs the innermost atoms alone moved the mean by at most about 0.25 eV.", "bulk_HSE06_and_r2SCAN_edges_seconds_on_16_CPUs": 46, "crystals": ["MgCO₃ is indexed in R-3c, with a = 4.626 Å, c = 14.847 Å, as DFT relaxed it. It started from the Crystallography Open Database's entry 9000971, which PET-MAD relaxed first.", "Cu₃Au is indexed in Pm-3m, with a = 3.716 Å, as DFT relaxed it. It started from the Crystallography Open Database's entry 9013496, which PET-MAD relaxed first."], "structure_relaxed_by_PET_MAD": {"cell_angstrom": [[-8.627, 0.0, 0.0], [-3.666, -7.809, 0.0], [0.0, 0.0, 29.685]], "elements": ["O", "O", "O", "O", "Mg", "Mg", "C", "C", "Mg", "Mg", "O", "O", "C", "C", "O", "O", "O", "O", "O", "O", "O", "O", "O", "O", "Mg", "Mg", "C", "C", "Mg", "Mg", "C", "C", "O", "O", "O", "O", "O", "O", "O", "O", "O", "O", "O", "O", "Mg", "Mg", "C", "C", "Mg", "Mg", "C", "C", "O", "O", "O", "O", "O", "O", "O", "O", "O", "O", "O", "O", "Mg", "Mg", "C", "C", "Mg", "Mg", "C", "C", "O", "O", "O", "O", "O", "O", "O", "O", "Cu", "Cu", "Cu", "Cu", "Cu", "Cu", "Cu", "Cu", "Cu", "Au", "Au", "Au", "Cu", "Cu", "Cu", "Cu", "Cu", "Cu", "Cu", "Cu", "Cu", "Au", "Au", "Au", "Cu", "Cu", "Cu", "Cu", "Cu", "Cu", "Cu", "Cu", "Cu", "Au", "Au", "Au", "Cu", "Cu", "Cu", "Cu", "Cu", "Cu", "Cu", "Cu", "Cu", "Au", "Au", "Au"], "positions_angstrom": [[-8.747, -7.448, 5.5], [-2.6, -3.544, 5.5], [-4.908, -6.702, 5.5], [-7.388, -2.798, 5.5], [-4.261, -2.746, 6.334], [-10.407, -6.651, 6.334], [-7.691, -7.577, 6.169], [-10.171, -3.673, 6.169], [-1.225, -0.736, 6.333], [-7.371, -4.64, 6.333], [-7.746, -0.684, 6.12], [-5.265, -4.589, 6.12], [-7.056, -1.788, 6.169], [-4.575, -5.692, 6.169], [-3.32, -0.862, 6.12], [-9.466, -4.767, 6.12], [-6.007, -1.824, 6.952], [-3.526, -5.728, 6.952], [-7.278, -6.612, 6.953], [-9.758, -2.708, 6.953], [-1.302, -0.053, 8.246], [-7.448, -3.957, 8.246], [-9.821, -7.012, 8.247], [-3.675, -3.108, 8.247], [-6.711, -6.986, 8.938], [-9.191, -3.082, 8.938], [-0.252, -0.156, 8.981], [-6.398, -4.06, 8.981], [-6.103, -1.153, 8.938], [-3.623, -5.058, 8.938], [-3.321, -2.114, 8.982], [-9.468, -6.018, 8.982], [-4.01, -1.031, 8.958], [-10.156, -4.935, 8.958], [-5.711, -5.144, 8.958], [-8.191, -1.239, 8.958], [-8.429, -6.115, 9.723], [-2.282, -2.211, 9.723], [-6.044, -3.079, 9.723], [-3.564, -6.983, 9.723], [-6.104, -7.368, 10.948], [-8.582, -3.465, 10.938], [-6.176, -0.44, 10.949], [-3.698, -4.347, 10.943], [-5.43, -3.466, 11.672], [-11.582, -7.371, 11.676], [-5.149, -0.538, 11.704], [-2.669, -4.442, 11.694], [-2.37, -1.504, 11.689], [-8.517, -5.416, 11.686], [-5.745, -6.399, 11.698], [-8.222, -2.495, 11.687], [-6.426, -5.311, 11.736], [-8.909, -1.41, 11.735], [-4.46, -1.622, 11.736], [-10.609, -5.526, 11.729], [-4.695, -6.514, 12.438], [-7.167, -2.603, 12.418], [-8.472, -7.36, 12.458], [-2.322, -3.448, 12.438], [-10.999, -7.746, 13.717], [-4.829, -3.839, 13.704], [-2.471, -0.864, 13.757], [-8.634, -4.772, 13.727], [-7.856, -7.724, 14.378], [-10.342, -3.805, 14.34], [-1.416, -0.883, 14.506], [-7.554, -4.794, 14.444], [-7.24, -1.902, 14.321], [-4.763, -5.809, 14.344], [-4.468, -2.899, 14.508], [-10.615, -6.794, 14.5], [-5.149, -1.806, 14.574], [-2.662, -5.696, 14.547], [-6.871, -5.893, 14.53], [-9.345, -1.975, 14.58], [-9.569, -6.951, 15.219], [-3.423, -3.062, 15.233], [-4.729, -7.662, 15.156], [-7.164, -3.761, 15.052], [-5.473, -4.4, 17.682], [-9.571, -6.935, 17.444], [-1.375, -1.802, 17.72], [-7.478, -5.68, 17.706], [-7.92, -0.466, 17.695], [-3.436, -3.046, 17.44], [-5.261, -6.957, 17.607], [-5.726, -1.691, 17.673], [-9.818, -4.301, 17.698], [-7.731, -3.062, 17.626], [-3.215, -5.65, 17.588], [-3.638, -0.449, 17.538], [-7.159, -1.701, 19.85], [-2.637, -4.276, 19.805], [-6.728, -6.913, 19.834], [-9.196, -3.0, 19.866], [-4.677, -5.599, 19.826], [-5.125, -0.38, 19.789], [-6.942, -4.298, 19.858], [-11.038, -6.902, 19.797], [-2.847, -1.695, 19.795], [-0.804, -0.381, 19.861], [-4.884, -2.988, 19.813], [-8.998, -5.61, 19.827], [-8.422, -4.233, 22.04], [-3.893, -6.836, 22.04], [-4.324, -1.63, 22.04], [-6.373, -2.931, 22.04], [-10.471, -5.534, 22.04], [-2.275, -0.328, 22.04], [-8.638, -1.63, 22.04], [-4.108, -4.233, 22.04], [-8.206, -6.836, 22.04], [-6.157, -5.534, 22.04], [-6.589, -0.328, 22.04], [-2.06, -2.931, 22.04], [-5.546, -4.233, 24.185], [-9.644, -6.836, 24.185], [-1.449, -1.63, 24.185], [-7.595, -5.534, 24.185], [-8.026, -0.328, 24.185], [-3.497, -2.931, 24.185], [-5.33, -6.836, 24.185], [-5.762, -1.63, 24.185], [-9.86, -4.233, 24.185], [-7.811, -2.931, 24.185], [-3.282, -5.534, 24.185], [-3.713, -0.328, 24.185]]}, "structure_relaxed_by_DFT": {"cell_angstrom": [[-8.627, 0.0, 0.0], [-3.666, -7.809, 0.0], [0.0, 0.0, 29.685]], "elements": ["O", "O", "O", "O", "Mg", "Mg", "C", "C", "Mg", "Mg", "O", "O", "C", "C", "O", "O", "O", "O", "O", "O", "O", "O", "O", "O", "Mg", "Mg", "C", "C", "Mg", "Mg", "C", "C", "O", "O", "O", "O", "O", "O", "O", "O", "O", "O", "O", "O", "Mg", "Mg", "C", "C", "Mg", "Mg", "C", "C", "O", "O", "O", "O", "O", "O", "O", "O", "O", "O", "O", "O", "Mg", "Mg", "C", "C", "Mg", "Mg", "C", "C", "O", "O", "O", "O", "O", "O", "O", "O", "Cu", "Cu", "Cu", "Cu", "Cu", "Cu", "Cu", "Cu", "Cu", "Au", "Au", "Au", "Cu", "Cu", "Cu", "Cu", "Cu", "Cu", "Cu", "Cu", "Cu", "Au", "Au", "Au", "Cu", "Cu", "Cu", "Cu", "Cu", "Cu", "Cu", "Cu", "Cu", "Au", "Au", "Au", "Cu", "Cu", "Cu", "Cu", "Cu", "Cu", "Cu", "Cu", "Cu", "Au", "Au", "Au"], "positions_angstrom": [[-8.747, -7.448, 5.5], [-2.6, -3.544, 5.5], [-4.908, -6.702, 5.5], [-7.388, -2.798, 5.5], [-4.261, -2.746, 6.334], [-10.407, -6.651, 6.334], [-7.691, -7.577, 6.169], [-10.171, -3.673, 6.169], [-1.225, -0.736, 6.333], [-7.371, -4.64, 6.333], [-7.746, -0.684, 6.12], [-5.265, -4.589, 6.12], [-7.056, -1.788, 6.169], [-4.575, -5.692, 6.169], [-3.32, -0.862, 6.12], [-9.466, -4.767, 6.12], [-6.007, -1.824, 6.952], [-3.526, -5.728, 6.952], [-7.278, -6.612, 6.953], [-9.758, -2.708, 6.953], [-1.302, -0.053, 8.246], [-7.448, -3.957, 8.246], [-9.821, -7.012, 8.247], [-3.675, -3.108, 8.247], [-6.711, -6.986, 8.938], [-9.191, -3.082, 8.938], [-0.252, -0.156, 8.981], [-6.398, -4.06, 8.981], [-6.103, -1.153, 8.938], [-3.623, -5.058, 8.938], [-3.321, -2.114, 8.982], [-9.468, -6.018, 8.982], [-4.01, -1.031, 8.958], [-10.156, -4.935, 8.958], [-5.711, -5.144, 8.958], [-8.191, -1.239, 8.958], [-8.429, -6.115, 9.723], [-2.282, -2.211, 9.723], [-6.044, -3.079, 9.723], [-3.564, -6.983, 9.723], [-6.099, -7.371, 10.923], [-8.578, -3.467, 10.919], [-6.172, -0.435, 10.928], [-3.698, -4.343, 10.921], [-5.43, -3.469, 11.697], [-11.577, -7.375, 11.698], [-5.143, -0.54, 11.688], [-2.666, -4.443, 11.674], [-2.373, -1.502, 11.705], [-8.519, -5.416, 11.704], [-5.744, -6.396, 11.676], [-8.224, -2.49, 11.671], [-6.43, -5.31, 11.696], [-8.914, -1.406, 11.697], [-4.456, -1.626, 11.699], [-10.606, -5.529, 11.691], [-4.701, -6.506, 12.418], [-7.177, -2.594, 12.408], [-8.463, -7.37, 12.445], [-2.316, -3.457, 12.422], [-10.989, -7.757, 13.678], [-4.827, -3.853, 13.664], [-2.472, -0.849, 13.721], [-8.628, -4.761, 13.689], [-7.857, -7.742, 14.415], [-10.344, -3.824, 14.357], [-1.404, -0.886, 14.46], [-7.541, -4.796, 14.406], [-7.247, -1.894, 14.345], [-4.766, -5.806, 14.356], [-4.46, -2.896, 14.457], [-10.604, -6.788, 14.45], [-5.154, -1.806, 14.505], [-2.666, -5.694, 14.477], [-6.867, -5.903, 14.476], [-9.344, -1.988, 14.51], [-9.564, -6.927, 15.168], [-3.418, -3.044, 15.174], [-4.698, -7.675, 15.112], [-7.143, -3.77, 15.015], [-5.486, -4.383, 17.677], [-9.581, -6.929, 17.497], [-1.386, -1.783, 17.702], [-7.488, -5.667, 17.702], [-7.937, -0.448, 17.676], [-3.441, -3.032, 17.485], [-5.28, -6.928, 17.605], [-5.742, -1.664, 17.661], [-9.83, -4.291, 17.706], [-7.744, -3.045, 17.602], [-3.228, -5.631, 17.563], [-3.647, -0.437, 17.538], [-7.171, -1.687, 19.829], [-2.649, -4.273, 19.81], [-6.739, -6.902, 19.83], [-9.207, -2.986, 19.845], [-4.687, -5.588, 19.819], [-5.127, -0.372, 19.798], [-6.954, -4.285, 19.832], [-11.048, -6.891, 19.78], [-2.858, -1.685, 19.791], [-0.815, -0.37, 19.835], [-4.898, -2.976, 19.801], [-9.008, -5.598, 19.822], [-8.428, -4.225, 22.01], [-3.899, -6.828, 22.01], [-4.33, -1.622, 22.01], [-6.379, -2.924, 22.01], [-10.477, -5.526, 22.01], [-2.282, -0.32, 22.01], [-8.644, -1.622, 22.01], [-4.115, -4.225, 22.01], [-8.212, -6.828, 22.01], [-6.164, -5.526, 22.01], [-6.595, -0.32, 22.01], [-2.066, -2.924, 22.01], [-5.552, -4.225, 24.155], [-9.65, -6.828, 24.155], [-1.455, -1.622, 24.155], [-7.601, -5.526, 24.155], [-8.033, -0.32, 24.155], [-3.504, -2.924, 24.155], [-5.337, -6.828, 24.155], [-5.768, -1.622, 24.155], [-9.866, -4.225, 24.155], [-7.817, -2.924, 24.155], [-3.288, -5.526, 24.155], [-3.72, -0.32, 24.155]]}, "run_times": ["search of a film's placings with PET-MAD (128 atoms): 181 s on 16 vCPUs (AMD EPYC).", "r²SCAN+rVV10 relaxation of a slab, 5 runs (48 to 128 atoms): 74 to 329 s each on 16 vCPUs (AMD EPYC, Intel Xeon).", "r²SCAN+rVV10 levels of a slab (128 atoms): 63 s on 16 vCPUs (AMD EPYC)."]}